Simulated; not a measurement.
{"formula": "Y2ZrInN", "space_group": "P4/mmm", "property": "plasma frequency and Fermi velocity", "method": {"name": "r²SCAN", "program": "The DFT code and BoltzTraP2 26.3.1", "known_error": "In our tests on 28 metals, its plasma frequencies missed the measured ones by 13% in the median and were mostly too high, most of all in the magnets Fe and FeSn, at 1.7 and 2.6 times the measured."}, "notes": ["BoltzTraP2 interpolated the bands from 110 irreducible k-points. The sums over the Fermi surface are at 300 K, without spin–orbit coupling. The plasma frequency is Drude's, unscreened. All electrons are taken to have one mean free path λ, which isn't calculated. Correlations that make electrons heavier are left out.", "These are the figures of the magnetic order that is given, and can change much with that order.", "The remaining notes are on the crystal's structure and ground state.", "r²SCAN can give a metal moments that are too large, or that the real one lacks, and can choose the wrong order."], "values": {"plasma_frequency_eV": 3.24, "rms_fermi_velocity_1e5_m_per_s": 4.71, "resistivity_times_mean_free_path_1e-16_ohm_m2": 22.5, "lowest_plasma_frequency_eV": 3.23, "highest_plasma_frequency_eV": 3.24, "resistivity_times_mean_free_path_along_best_axis_1e-16_ohm_m2": 21.6, "resistivity_times_mean_free_path_along_worst_axis_1e-16_ohm_m2": 23.0}, "structure": {"cell": {"a": 4.839, "c": 4.474}, "sites": [["Y", "2e", 0, 0.5, 0.5], ["Zr", "1a", 0, 0, 0], ["In", "1c", 0.5, 0.5, 0], ["N", "1b", 0, 0, 0.5]], "relaxed_in": "r²SCAN", "starting_structure": "a calculated one from the Alexandria database"}, "ground_state": {"method": "r²SCAN", "program": "dft", "energy_above_hull_meV_per_atom": 65, "magnetic_order": "antiferromagnetic"}, "notes_on_the_results": {"notes": ["The plasma frequency is 3.23 eV in the ab plane and 3.24 along c, with a root mean square of 3.24. On their own k-mesh, these sums have 0.38 states per eV and atom at the Fermi level.", "The resistivity times λ is 23.0 × 10⁻¹⁶ Ω m² in the ab plane and 21.6 along c, with a harmonic mean of 22.5."]}, "run_times": {"this_property": ["r²SCAN single point with band energies, 3 runs (10 atoms, 400 k-points, spin-polarised): from 12 s (bands at 48 k-points) to 28 s (bands at 320 k-points) on 16 vCPUs (AMD EPYC), summing to 58 s.", "BoltzTraP2, band interpolation and Boltzmann transport, 2 runs (10 atoms, 10 bands): 4 s (110 irreducible k-points) and 7 s (48 irreducible k-points) on 4 vCPUs (Intel Xeon).", "Together these used 16 vCPU-minutes."]}}